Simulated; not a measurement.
{"capacitor": "A film of tetragonal (P4mm) BaTiO₃ (001), 17 cation planes thick, ending in BaO, at the polar bulk's lattice, between Ir-ended IrAl(001) electrodes", "model": "It's a periodic stack at 0 K, which starts as one domain with abrupt, coherent interfaces, though the search may move their outermost anions. One slab of the electrode joins the film's top to the next image's bottom, which shorts the capacitor. The cell's area is 15.7 Å², each plane has 1 of the film's cations, and the electrodes are strained onto it. All but three planes at each face of the film move sideways as one, so in its middle the octahedra can't tilt, nor the film polarise in its plane. Each electrode is centred on the fourfold axis of a simple perovskite's cell, and the stack is held to whatever symmetry it has.", "method": "Plane-wave PAW DFT in VASP 6.6.1 at 520 eV, with 6 irreducible k-points, Gaussian smearing of 0.15 eV and no spin. For each face the learned potential PET-MAD proposed structures, from the registries that keep a simple perovskite's fourfold axis, at one orientation of the electrode. Where it found several low ones, they were ranked by three DFT steps each, in a film of 9 cation planes whose middle was held as in the bulk. The whole stack's atoms and its third cell vector were then relaxed in r²SCAN+rVV10, with PET-MAD proposing the steps. Every other method is a single point on that structure. A barrier is the distance from the Fermi level to the film's band edge, extrapolated to its outermost cations along the straight line of the electrostatic potential at its middle's atoms, whose slope is the field. In a polar (001) fluorite that line is fitted with a tail from each face, which falls to 31% a plane, so its field is the one that the middle would have without the faces' distortions. r²SCAN+rVV10's edges are those of a crystal that repeats the film's middle, on a Γ-centred mesh and without spin–orbit coupling. Each other method's edges are those, moved by its difference from r²SCAN+rVV10 in the bulk. r²SCAN+rVV10, PBEsol, LDA and RPBE, whose gaps are too small, are each self-consistent in the whole stack, as is TASK, whose gap is wider. The values with HSE06's edges keep r²SCAN+rVV10's potential and Fermi level in the stack. Here HSE06 is also self-consistent in the whole stack, electrode included, on a coarser mesh of 3 irreducible k-points, of 4×4, with its exact exchange on 2×2. Its difference from r²SCAN+rVV10 on that mesh is added to r²SCAN+rVV10's values on the usual one. A hybrid isn't reliable in metals, so neither HSE06 value is a reference for the other.", "known_errors": "These ideal interfaces miss our marks against measured ones, which are rough, oxidised and full of defects. Our 52 barriers with HSE06's edges are a mean of 0.6 eV (28%) off, counting three that we couldn't calculate as wholly wrong, and their changes between electrodes 0.47 eV (94%), with 71% of signs right. In GaN the Fermi level always came out too near the valence band, by up to 1.2 eV. In our own tests, HSE06 in the whole stack differed from its edges alone by a mean of 0.15 eV, and by up to 0.7 (25%). An electrode twice as thick moved two stacks' barriers by up to 0.07 eV (3%), and Quantum ESPRESSO matched VASP's PBEsol barriers to a mean of 0.01 eV (under 1%). Faces of nearly the same energy can have very different barriers, and the search can miss a lower one. Between HfO₂, Hf₀.₅Zr₀.₅O₂ and ZrO₂ on one electrode, beyond the usual shift between those films, 30% of the barriers differed by over 0.25 eV (14% of their mean), and the worst by 2.5 eV, which can reverse the change on switching. So such a difference may come from the face that was found, and not from the film or electrode.", "numerical_checks": "The relaxation took 8 DFT points, and left a largest force of 0.022 eV/Å. A single point with spin ended with moments of up to 0.42 µB, on Ir, and an energy 0.043 eV a cell lower. A finer k-mesh moves PBEsol's barriers by up to 0.069 eV (3.8% of its gap), and the voltage across the film from 0.858 to 0.817 V (by 5%). Spin moves r²SCAN+rVV10's barriers by up to 0.008 eV (0.4% of its gap), and the voltage across the film from 0.997 to 0.985 V (by 1%).", "doubts": ["The electrode is strained by up to 6.2%.", "Some of these results are doubtful; see the notes after them."], "the_film's_bulk": {"lattice": "stress-free", "atoms_in_its_cell": 5, "that_cell's_r²SCAN+rVV10_edges_A": [3.965, 3.965, 4.061], "angles_deg": [90.0, 90.0, 90.0], "gaps_eV": {"r²SCAN+rVV10": 2.23, "PBEsol": 1.83, "LDA": 1.78, "RPBE": 1.91, "TASK": 2.62, "HSE06": 3.33}, "the_polar_phase's_r²SCAN+rVV10_polarisation_across_the_film_uC_per_cm2": 34.4, "its_PBEsol_optical_permittivity": 5.65}, "the_electrodes": {"crystal": "CsCl-type IrAl", "face": "Ir-ended IrAl(001)", "r²SCAN+rVV10_bulk_a_b_c_A": [2.99, 2.99, 2.99], "principal_strains_to_fit_the_film_percent": [-6.2, -6.2], "atomic_planes": 7, "atoms_in_its_first_plane": {"Ir": 2}}, "outcome_polarised_upwards": "It stays polar, with 121% of the bulk's polarisation across its middle.", "barriers_at_the_bottom_and_top_eV": {"HSE06's edges on r²SCAN+rVV10's line-up": {"for_electrons": [1.06], "for_holes": [3.29, 2.29]}, "r²SCAN+rVV10": {"for_electrons": [-0.33, 0.67], "for_holes": [2.57, 1.57]}, "PBEsol": {"for_electrons": [-0.32, 0.54], "for_holes": [2.16, 1.31]}, "LDA": {"for_electrons": [-0.31, 0.45], "for_holes": [2.1, 1.34]}, "RPBE": {"for_electrons": [-0.31, 0.57], "for_holes": [2.24, 1.35]}, "TASK": {"for_electrons": [-0.32, 0.75], "for_holes": [2.96, 1.89]}, "HSE06 in the whole stack": {"for_electrons": [-0.18, 1.2], "for_holes": [3.53, 2.15]}}, "upward_field_in_the_film_MV_per_cm": {"HSE06 in the whole stack": 4.2}, "barriers_on_the_coarser_mesh_eV": {"r²SCAN+rVV10": {"for_electrons": [-0.52, 0.62], "for_holes": [2.76, 1.62]}, "HSE06": {"for_electrons": [-0.37, 1.15], "for_holes": [3.72, 2.2]}}, "notes_on_the_results": {"doubts": ["In this stack, in r²SCAN+rVV10 a band edge at a face is past the Fermi level, so carriers have spilled into the film. ", "The whole stack's exact exchange is on a halved mesh. "]}, "run_times": ["r²SCAN+rVV10 relaxation of the film's bulk crystal in VASP (5 atoms): 494 s on 32 vCPUs (AMD EPYC).", "r²SCAN+rVV10, PBEsol, LDA, RPBE, TASK band edges of the film's bulk crystal in VASP (5 atoms): 51 s on 32 vCPUs (AMD EPYC).", "HSE06 band edges of the film's bulk crystal in VASP (5 atoms): 881 s on 32 vCPUs (AMD EPYC).", "r²SCAN+rVV10 Berry phases and PBEsol optical permittivity of the film's bulk crystal in VASP (5 atoms): 1,003 s on 32 vCPUs (AMD EPYC).", "r²SCAN+rVV10 relaxation of an electrode's bulk crystal in VASP (2 atoms): 121 s on 16 vCPUs (AMD EPYC).", "search for an interface's structure with the learned potential PET-MAD, 2 runs (31 atoms): 26 to 28 s each on 8 vCPUs (AMD EPYC).", "first relaxation of a capacitor with the learned potential PET-MAD, 3 runs (36 to 56 atoms): 10 to 12 s each on 8 vCPUs (AMD EPYC, Intel Xeon).", "r²SCAN+rVV10 relaxation of a capacitor in VASP, with steps from PET-MAD, 3 runs (36 to 56 atoms): 437 to 1,475 s each on 32 vCPUs (AMD EPYC, Intel Xeon).", "r²SCAN+rVV10 single point of a capacitor in VASP, with Bader charges by critic2 (56 atoms): 375 s on 32 vCPUs (AMD EPYC).", "PBEsol, LDA, RPBE single points of a capacitor in VASP (56 atoms): 270 s on 32 vCPUs (AMD EPYC).", "PBEsol single point of a capacitor in VASP (56 atoms): 189 s on 32 vCPUs (AMD EPYC).", "r²SCAN+rVV10 single point of a capacitor with spin in VASP (56 atoms): 1,024 s on 32 vCPUs (AMD EPYC).", "TASK single point of a capacitor in VASP (56 atoms): 396 s on 32 vCPUs (AMD EPYC).", "r²SCAN+rVV10 band edges and Berry phase of a crystal that repeats the film's middle in VASP (5 atoms): 126 s on 32 vCPUs (AMD EPYC).", "HSE06 single point of a capacitor in VASP, with no result as it passed its time limit: 43,204 s on 32 vCPUs (Intel Xeon).", "r²SCAN+rVV10, HSE06 single points of a capacitor in VASP (56 atoms): 12,957 s on 32 vCPUs (AMD EPYC)."]}